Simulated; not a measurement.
{"formula": "Mg2PdZn3", "space_group": "R-3m", "property": "plasma frequency and Fermi velocity", "method": {"name": "r²SCAN", "program": "The DFT code and BoltzTraP2 26.3.1", "known_error": "In our tests on 28 metals, its plasma frequencies missed the measured ones by 13% in the median and were mostly too high, most of all in the magnets Fe and FeSn, at 1.7 and 2.6 times the measured."}, "notes": ["BoltzTraP2 interpolated the bands from 580 irreducible k-points. The sums over the Fermi surface are at 300 K, without spin–orbit coupling. The plasma frequency is Drude's, unscreened. All electrons are taken to have one mean free path λ, which isn't calculated. Correlations that make electrons heavier are left out."], "values": {"plasma_frequency_eV": 6.38, "rms_fermi_velocity_1e5_m_per_s": 9.81, "resistivity_times_mean_free_path_1e-16_ohm_m2": 12.6, "lowest_plasma_frequency_eV": 5.84, "highest_plasma_frequency_eV": 6.64, "resistivity_times_mean_free_path_along_best_axis_1e-16_ohm_m2": 11.5, "resistivity_times_mean_free_path_along_worst_axis_1e-16_ohm_m2": 15.4}, "structure": {"cell": {"a": 5.075, "c": 12.875}, "sites": [["Mg", "6c", 0, 0, 0.3724], ["Pd", "3a", 0, 0, 0], ["Zn", "9d", 0.5, 0, 0.5]], "relaxed_in": "r²SCAN", "starting_structure": "a calculated one from the Alexandria database"}, "ground_state": {"method": "r²SCAN", "program": "dft", "energy_above_hull_meV_per_atom": 0, "magnetic_order": "none"}, "notes_on_the_results": {"notes": ["The plasma frequency is 6.64 eV in the ab plane and 5.84 along c, with a root mean square of 6.38. On their own k-mesh, these sums have 0.26 states per eV and atom at the Fermi level.", "The resistivity times λ is 11.5 × 10⁻¹⁶ Ω m² in the ab plane and 15.4 along c, with a harmonic mean of 12.6.", "The remaining notes are on the crystal's structure and ground state.", "The crystal's relaxation began in space group C2/m with 6 atoms in the primitive cell, and ended within 0.03 Å of the higher symmetry of space group R-3m."]}, "run_times": {"this_property": ["r²SCAN single point with band energies, 4 runs (6 atoms, 448 k-points): from 14 s (bands at 85 k-points) to 28 s (bands at 320 k-points) on 4 vCPUs (AMD EPYC), summing to 82 s.", "r²SCAN single point with band energies (6 atoms, 448 k-points, bands at 580 k-points): 7 s on 16 vCPUs (AMD EPYC).", "BoltzTraP2, band interpolation and Boltzmann transport, 3 runs (6 atoms, 5 bands): from 10 s (231 irreducible k-points) to 17 s (580 irreducible k-points) on 4 vCPUs (AMD EPYC), summing to 40 s.", "Together these used 10 vCPU-minutes."]}}